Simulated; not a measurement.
{"formula": "CeS", "space_group": "Fm-3m", "property": "the elastic constants, and the bulk, shear and Young's moduli", "method": {"name": "small strains, starting from the crystal as relaxed in rev-vdW-DF2", "program": "VASP 6.6.1", "run_in": "rev-vdW-DF2", "as_run": ["VASP strained the relaxed crystal, in rev-vdW-DF2."], "in_general": "The cell is strained slightly along each independent direction, its atoms are relaxed, and the elastic constants are read from the stresses, in the ground state's own method and magnetic order. The moduli are Hill's means for a dense polycrystal at 0 K. They say how a perfect crystal gives at first, and nothing of when it yields or breaks. Our DFT code, VASP or ABINIT gives the forces and stresses, and our own scripts fit the constants to them. Outside our DFT code they also relax the atoms, and they correct VASP's stress for its cutoff.", "caveats": ["The ground state's runs didn't search the filling of the open d or f shell, so a state of lower energy, perhaps with a gap, may have been missed."]}, "notes": ["VASP strained the relaxed crystal, in rev-vdW-DF2."], "caution": "Some of these results are doubtful; see the notes after them.", "values": {"bulk_modulus_in_GPa": 84, "shear_modulus_in_GPa": 53, "Young's_modulus_in_GPa": 132}, "structure": {"cell": {"a": 5.672}, "sites": [["Ce", "4a", 0, 0, 0], ["S", "4b", 0.5, 0.5, 0.5]], "relaxed_in": "rev-vdW-DF2", "starting_structure": "a measured one from the Crystallography Open Database"}, "notes_on_the_results": {"notes": ["Elastic constants in GPa (atoms relaxed under strains of about 2%, averaged over magnetic domains): C₁₁ = 243, C₁₂ = 4.0, C₄₄ = 28.8.", "A polycrystal, by Hill's mean: bulk modulus 83.7 GPa, shear modulus 53.2 GPa, Young's modulus 132 GPa, Poisson's ratio 0.24. The crystal is so anisotropic that the mean is only a rough guide, since Reuss's and Voigt's bounds put the shear modulus between 41.3 and 65.1 GPa."]}, "run_times": {"this_calculation": ["The learned potential PET-OMat, finite-difference Hessian to precondition DFT's relaxation, 5 runs (4 atoms): 1 s each on 4 vCPUs (AMD EPYC), summing to 5 s.", "VASP, rev-vdW-DF2 relaxation in a fixed cell for the elastic constants, 5 runs (4 atoms, 4,212 k-points, spin-polarised, 1 step): 2.7 to 34 min each on 16 vCPUs, summing to 78 min.", "Together these used 21 vCPU-hours."]}}